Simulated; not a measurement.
{"series": "Permittivity and gap: rock-salt MgO with 4 Be for Mg in 16 formula units, with its cations in a quasi-random order, as a (hkl) film at +1% biaxial strain", "what_changes": "the film's plane", "about": "These values are gathered from the members' own records, and the series may have further members that aren't given here. A pair of members is compared in the methods that have both. The methods disagree on it if two put it in opposite orders, each by more than any stated margin, and it's otherwise too close to tell if one is within that margin. Signs are counted likewise. A percentage is null where the mean size is within the margin. Agreement between methods doesn't show that they're right.", "quantities": [{"quantity": "1000 over the static permittivity normal to the film", "methods_and_checks": ["DFT in VASP at 0 K, in small ordered cells, from structures that the learned potential PET-MAD proposed. Each functional has its own relaxations. Of the checks against measurements that bear on such cells, r²SCAN+rVV10 passed 2 and missed 2, as the members' records say. It missed the check of changes with doping and alloying. A doped cell is one arrangement in one shape of cell, either of which can decide the sign of a change. Measured films of about Mg₁₃Be₃O₁₆ have a permittivity of 18 (Lee and others), nearly twice MgO's, which this method misses: r²SCAN+rVV10 gives about 9.6, against MgO's 9.5."], "members": [{"member": "(001)", "note": "As the cell repeats, its added Be atoms form endless rows of sites under 4 Å apart. By formal charges, its ions' shifts give a polarisation in µC/cm² of 52.5 in r²SCAN+rVV10, 51.4 in PBEsol and 50.8 in the LDA.", "r²SCAN+rVV10": 108.1, "PBEsol": 101.8, "LDA": 106.7}, {"member": "(111)", "note": "As the cell repeats, its added Be atoms form endless rows of sites under 4 Å apart. By formal charges, its ions' shifts give a polarisation in µC/cm² of 53 in r²SCAN+rVV10, 52 in PBEsol and 51.3 in the LDA. Its own record lists a doubt.", "r²SCAN+rVV10": 107.4, "PBEsol": 101.6, "LDA": 107.4}], "agreement": {"margin": 0.8, "all methods": {"on_each_member's_sign": {"agree": 2, "disagree": 0}, "on_each_pair's_order": {"agree": 0, "disagree": 0, "too_close_to_tell": 1}}, "PBEsol against r²SCAN+rVV10": {"on_each_member's_sign": {"agree": 2, "disagree": 0}, "on_each_pair's_order": {"agree": 0, "disagree": 0, "too_close_to_tell": 1}, "mean_difference": -6.05, "mean_absolute_difference_as_percent_of_the_mean_size": 5.6, "mean_absolute_difference_in_changes_between_members_as_percent_of_their_mean_size": null}, "LDA against r²SCAN+rVV10": {"on_each_member's_sign": {"agree": 2, "disagree": 0}, "on_each_pair's_order": {"agree": 0, "disagree": 0, "too_close_to_tell": 1}, "mean_difference": -0.7, "mean_absolute_difference_as_percent_of_the_mean_size": 0.6, "mean_absolute_difference_in_changes_between_members_as_percent_of_their_mean_size": null}}}, {"quantity": "1000 over the mean static permittivity", "methods_and_checks": ["DFT in VASP at 0 K, in small ordered cells, from structures that the learned potential PET-MAD proposed. Each functional has its own relaxations. Of the checks against measurements that bear on such cells, r²SCAN+rVV10 passed 2 and missed 2, as the members' records say. It missed the check of changes with doping and alloying. A doped cell is one arrangement in one shape of cell, either of which can decide the sign of a change. Measured films of about Mg₁₃Be₃O₁₆ have a permittivity of 18 (Lee and others), nearly twice MgO's, which this method misses: r²SCAN+rVV10 gives about 9.6, against MgO's 9.5."], "members": [{"member": "(001)", "note": "As the cell repeats, its added Be atoms form endless rows of sites under 4 Å apart. By formal charges, its ions' shifts give a polarisation in µC/cm² of 52.5 in r²SCAN+rVV10, 51.4 in PBEsol and 50.8 in the LDA.", "r²SCAN+rVV10": 102.2, "PBEsol": 96.2, "LDA": 100.8}, {"member": "(111)", "note": "As the cell repeats, its added Be atoms form endless rows of sites under 4 Å apart. By formal charges, its ions' shifts give a polarisation in µC/cm² of 53 in r²SCAN+rVV10, 52 in PBEsol and 51.3 in the LDA. Its own record lists a doubt.", "r²SCAN+rVV10": 101.7, "PBEsol": 95.7, "LDA": 100.5}], "agreement": {"margin": 0.8, "all methods": {"on_each_member's_sign": {"agree": 2, "disagree": 0}, "on_each_pair's_order": {"agree": 0, "disagree": 0, "too_close_to_tell": 1}}, "PBEsol against r²SCAN+rVV10": {"on_each_member's_sign": {"agree": 2, "disagree": 0}, "on_each_pair's_order": {"agree": 0, "disagree": 0, "too_close_to_tell": 1}, "mean_difference": -6.0, "mean_absolute_difference_as_percent_of_the_mean_size": 5.9, "mean_absolute_difference_in_changes_between_members_as_percent_of_their_mean_size": null}, "LDA against r²SCAN+rVV10": {"on_each_member's_sign": {"agree": 2, "disagree": 0}, "on_each_pair's_order": {"agree": 0, "disagree": 0, "too_close_to_tell": 1}, "mean_difference": -1.3, "mean_absolute_difference_as_percent_of_the_mean_size": 1.3, "mean_absolute_difference_in_changes_between_members_as_percent_of_their_mean_size": null}}}, {"quantity": "the permittivity between fields of ±1 MV/cm normal to the film", "methods_and_checks": ["DFT in VASP at 0 K, in small ordered cells, from structures that the learned potential PET-MAD proposed. Each functional has its own relaxations. For such cells it has no check against measurements. A doped cell is one arrangement in one shape of cell, either of which can decide the sign of a change."], "members": [{"member": "(001)", "note": "As the cell repeats, its added Be atoms form endless rows of sites under 4 Å apart.", "r²SCAN+rVV10": 9.25, "PBEsol": 9.83, "LDA": 9.37}, {"member": "(111)", "note": "As the cell repeats, its added Be atoms form endless rows of sites under 4 Å apart. Its own record lists a doubt.", "r²SCAN+rVV10": 9.31, "PBEsol": 9.84, "LDA": 9.32}], "agreement": {"margin": 0.3, "all methods": {"on_each_member's_sign": {"agree": 2, "disagree": 0}, "on_each_pair's_order": {"agree": 0, "disagree": 0, "too_close_to_tell": 1}}, "PBEsol against r²SCAN+rVV10": {"on_each_member's_sign": {"agree": 2, "disagree": 0}, "on_each_pair's_order": {"agree": 0, "disagree": 0, "too_close_to_tell": 1}, "mean_difference": 0.555, "mean_absolute_difference_as_percent_of_the_mean_size": 6.0, "mean_absolute_difference_in_changes_between_members_as_percent_of_their_mean_size": null}, "LDA against r²SCAN+rVV10": {"on_each_member's_sign": {"agree": 2, "disagree": 0}, "on_each_pair's_order": {"agree": 0, "disagree": 0, "too_close_to_tell": 1}, "mean_difference": 0.065, "mean_absolute_difference_as_percent_of_the_mean_size": 0.7, "mean_absolute_difference_in_changes_between_members_as_percent_of_their_mean_size": null}}}, {"quantity": "the gap, in eV", "methods_and_checks": ["DFT in VASP at 0 K, in small ordered cells, from structures that the learned potential PET-MAD proposed. Each functional has its own relaxations, but for the hybrids and any G₀W₀, which are on the r²SCAN+rVV10 structures. Of the checks against measurements that bear on such cells, HSE06 passed 1 and missed none, as the members' records say. A doped cell is one arrangement in one shape of cell, either of which can decide the sign of a change."], "members": [{"member": "(001)", "note": "As the cell repeats, its added Be atoms form endless rows of sites under 4 Å apart.", "r²SCAN+rVV10": 5.43, "PBEsol": 4.43, "LDA": 4.77, "HSE06": 6.4, "dielectric-dependent hybrid": 7.81}, {"member": "(111)", "note": "As the cell repeats, its added Be atoms form endless rows of sites under 4 Å apart. Its own record lists a doubt.", "r²SCAN+rVV10": 5.39, "PBEsol": 4.39, "LDA": 4.73, "HSE06": 6.36, "dielectric-dependent hybrid": 7.77}], "agreement": {"margin": 0.02, "all methods": {"on_each_member's_sign": {"agree": 2, "disagree": 0}, "on_each_pair's_order": {"agree": 1, "disagree": 0}}, "PBEsol against r²SCAN+rVV10": {"on_each_member's_sign": {"agree": 2, "disagree": 0}, "on_each_pair's_order": {"agree": 1, "disagree": 0}, "mean_difference": -1.0, "mean_absolute_difference_as_percent_of_the_mean_size": 18.5, "mean_absolute_difference_in_changes_between_members_as_percent_of_their_mean_size": 0.0}, "LDA against r²SCAN+rVV10": {"on_each_member's_sign": {"agree": 2, "disagree": 0}, "on_each_pair's_order": {"agree": 1, "disagree": 0}, "mean_difference": -0.66, "mean_absolute_difference_as_percent_of_the_mean_size": 12.2, "mean_absolute_difference_in_changes_between_members_as_percent_of_their_mean_size": 0.0}, "HSE06 against r²SCAN+rVV10": {"on_each_member's_sign": {"agree": 2, "disagree": 0}, "on_each_pair's_order": {"agree": 1, "disagree": 0}, "mean_difference": 0.97, "mean_absolute_difference_as_percent_of_the_mean_size": 17.9, "mean_absolute_difference_in_changes_between_members_as_percent_of_their_mean_size": 0.0}, "dielectric-dependent hybrid against r²SCAN+rVV10": {"on_each_member's_sign": {"agree": 2, "disagree": 0}, "on_each_pair's_order": {"agree": 1, "disagree": 0}, "mean_difference": 2.38, "mean_absolute_difference_as_percent_of_the_mean_size": 44.0, "mean_absolute_difference_in_changes_between_members_as_percent_of_their_mean_size": 0.0}}}]}